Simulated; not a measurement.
{"formula": "LuY15O24", "space_group": "C2", "property": "electric field gradients and quadrupole couplings", "method": {"name": "r²SCAN", "program": "dft", "known_error": "In our tests on 74 crystals, 83 quadrupole couplings of various elements lay typically 10% from the measured ones, and within 25% four times in five, though small ones can be far off."}, "notes": ["The gradients are for atoms at rest. Vzz is the tensor's principal value of largest size. A coupling is the size of eQVzz/h, for the isotope's tabulated quadrupole moment Q (Stone, IAEA, INDC(NDS)-0833, 2021). A site's number counts its element's sites in the structure's order.", "Spin–orbit coupling is left out, which can move the gradients at and beside Lu. In our tests it moved some heavy elements' by next to nothing, and Bi's in Bi₂Se₃ by over half.", "The remaining notes are on the crystal's structure and ground state.", "The gap in r²SCAN is typically 20 to 30% too narrow, by our tests."], "caution": "Some of these results are doubtful; see the notes after them.", "values": {"sites": {"Lu": {"Vzz_1e21_V_per_m2": -13.1, "asymmetry": 0.37, "isotope": "175Lu", "quadrupole_coupling_size_MHz": 1105, "highest_NQR_line_MHz": 233}, "Y1": {"Vzz_1e21_V_per_m2": -6.5, "asymmetry": 0.47}, "Y2": {"Vzz_1e21_V_per_m2": -6.43, "asymmetry": 0.48}, "Y3": {"Vzz_1e21_V_per_m2": -6.06, "asymmetry": 0.38}, "Y4": {"Vzz_1e21_V_per_m2": 12.3, "asymmetry": 0.05}, "Y5": {"Vzz_1e21_V_per_m2": 12.0, "asymmetry": 0.06}, "Y6": {"Vzz_1e21_V_per_m2": -6.21, "asymmetry": 0.45}, "Y7": {"Vzz_1e21_V_per_m2": -6.29, "asymmetry": 0.46}, "Y8": {"Vzz_1e21_V_per_m2": -6.66, "asymmetry": 0.37}, "Y9": {"Vzz_1e21_V_per_m2": -6.65, "asymmetry": 0.48}, "O1": {"Vzz_1e21_V_per_m2": 1.26, "asymmetry": 0.89, "Vzz_axis": "at 74° to its shortest bond (to Lu)", "isotope": "17O", "quadrupole_coupling_size_MHz": 0.78, "highest_NQR_line_MHz": 0.21}, "O2": {"Vzz_1e21_V_per_m2": 1.39, "asymmetry": 0.57, "Vzz_axis": "at 77° to its shortest bond (to Y)", "isotope": "17O", "quadrupole_coupling_size_MHz": 0.861, "highest_NQR_line_MHz": 0.245}, "O3": {"Vzz_1e21_V_per_m2": 1.36, "asymmetry": 0.58, "Vzz_axis": "at 77° to its shortest bond (to Y)", "isotope": "17O", "quadrupole_coupling_size_MHz": 0.841, "highest_NQR_line_MHz": 0.238}, "O4": {"Vzz_1e21_V_per_m2": 1.4, "asymmetry": 0.53, "Vzz_axis": "at 79° to its shortest bond (to Y)", "isotope": "17O", "quadrupole_coupling_size_MHz": 0.864, "highest_NQR_line_MHz": 0.247}, "O5": {"Vzz_1e21_V_per_m2": 1.67, "asymmetry": 0.42, "Vzz_axis": "at 26° to its shortest bond (to Lu)", "isotope": "17O", "quadrupole_coupling_size_MHz": 1.03, "highest_NQR_line_MHz": 0.3}, "O6": {"Vzz_1e21_V_per_m2": 1.45, "asymmetry": 0.42, "Vzz_axis": "at 79° to its shortest bond (to Y)", "isotope": "17O", "quadrupole_coupling_size_MHz": 0.897, "highest_NQR_line_MHz": 0.261}, "O7": {"Vzz_1e21_V_per_m2": 1.4, "asymmetry": 0.57, "Vzz_axis": "at 77° to its shortest bond (to Y)", "isotope": "17O", "quadrupole_coupling_size_MHz": 0.87, "highest_NQR_line_MHz": 0.247}, "O8": {"Vzz_1e21_V_per_m2": 1.37, "asymmetry": 0.55, "Vzz_axis": "at 78° to its shortest bond (to Y)", "isotope": "17O", "quadrupole_coupling_size_MHz": 0.85, "highest_NQR_line_MHz": 0.242}, "O9": {"Vzz_1e21_V_per_m2": 1.23, "asymmetry": 0.84, "Vzz_axis": "at 79° to its shortest bond (to Y)", "isotope": "17O", "quadrupole_coupling_size_MHz": 0.763, "highest_NQR_line_MHz": 0.207}, "O10": {"Vzz_1e21_V_per_m2": 1.35, "asymmetry": 0.55, "Vzz_axis": "at 77° to its shortest bond (to Y)", "isotope": "17O", "quadrupole_coupling_size_MHz": 0.834, "highest_NQR_line_MHz": 0.238}, "O11": {"Vzz_1e21_V_per_m2": 1.36, "asymmetry": 0.59, "Vzz_axis": "at 78° to its shortest bond (to Y)", "isotope": "17O", "quadrupole_coupling_size_MHz": 0.843, "highest_NQR_line_MHz": 0.239}, "O12": {"Vzz_1e21_V_per_m2": 1.3, "asymmetry": 0.58, "Vzz_axis": "at 77° to its shortest bond (to Y)", "isotope": "17O", "quadrupole_coupling_size_MHz": 0.807, "highest_NQR_line_MHz": 0.229}}}, "structure": {"cell": {"a": 14.973, "b": 10.594, "c": 10.593, "beta": 134.95}, "sites": [["Lu", "2a", 0, 0.0005, 0], ["Y", "2a", 0, 0.4996, 0], ["Y", "2b", 0, 0.4345, 0.5], ["Y", "2b", 0, 0.9348, 0.5], ["Y", "4c", 0.0001, 0.2166, 0.2495], ["Y", "4c", 0.0008, 0.7181, 0.25], ["Y", "4c", 0.2169, 0.9677, 0.9676], ["Y", "4c", 0.218, 0.467, 0.4684], ["Y", "4c", 0.2496, 0.2166, 0.2816], ["Y", "4c", 0.2494, 0.7179, 0.2168], ["O", "4c", 0.0964, 0.8492, 0.9893], ["O", "4c", 0.0985, 0.0874, 0.7078], ["O", "4c", 0.0985, 0.3469, 0.2077], ["O", "4c", 0.0985, 0.5874, 0.4892], ["O", "4c", 0.1284, 0.0741, 0.2777], ["O", "4c", 0.1302, 0.358, 0.7821], ["O", "4c", 0.1298, 0.5773, 0.9779], ["O", "4c", 0.1301, 0.858, 0.479], ["O", "4c", 0.139, 0.1182, 0.0201], ["O", "4c", 0.1407, 0.315, 0.5203], ["O", "4c", 0.1413, 0.6185, 0.2615], ["O", "4c", 0.1411, 0.8153, 0.7622]], "relaxed_in": "r²SCAN", "starting_structure": "a guess, made by putting other elements into another crystal's structure, and relaxing or resizing it with learned potentials"}, "ground_state": {"method": "r²SCAN", "program": "dft", "energy_above_hull_meV_per_atom": 1, "magnetic_order": "none"}, "notes_on_the_results": {"notes": ["By Löwdin's projections, O5's p orbital along the axis of Vzz holds 1.67 electrons, and the two across it 1.68 each on average; O6's p orbital along the axis of Vzz holds 1.67 electrons, and the two across it 1.69 each on average; O7's p orbital along the axis of Vzz holds 1.67 electrons, and the two across it 1.69 each on average. These counts move charge from anions to cations, so they compare only between sites with like neighbours, and to about 0.03 electron. In our tests an imbalance of under 0.2 electron followed the gradient poorly.", "Where the asymmetry is near 1, Vzz's sign and axis say little."]}, "run_times": {"this_property": ["r²SCAN single point with electric field gradients (40 atoms, 4×4×4 k-mesh): 25 s on 16 vCPUs (AMD EPYC).", "r²SCAN single point (40 atoms, 4×4×4 k-mesh): 46 s on 16 vCPUs (AMD EPYC).", "Together these used 19 vCPU-minutes."]}}